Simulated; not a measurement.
{"property": "hyperfine couplings of a paramagnetic defect, as ESR and ENDOR would see them", "host": "crystalline InGaZnO₄, with Ga and Zn ordered in rows", "formula": "InGaZnO4", "defect": "a vacancy of Zn next to an interstitial H", "symbol": "v_Zn–H_i", "charge": 0, "spin_S": "1/2", "method": "Every coupling is calculated by DFT, and not measured, in the plane-wave PAW program VASP 6.6.1 (a patched build), with the tensors as in Szász, Hornos, Marsman and Gali (Phys. Rev. B 88, 075202). Each is under its method's name: the screened hybrid HSE06; DD-PBE0, an unscreened hybrid with a share of 1/ε∞ = 0.247 of exact exchange (with ε∞ from r²SCAN in our DFT code); the meta-GGA r²SCAN; or the GGA PBEsol. With less exact exchange a trapped carrier tends to spread further. The cell has 168 sites, on r²SCAN's lattice from our DFT code, with the Γ point alone, a cutoff of 405 eV and the PAW files Ga_d_GW, H, In_d, O and Zn_GW. The starting structure and the spin came from an earlier search over sites, shapes and spins, in r²SCAN and HSE06 in our DFT code. HSE06 relaxed it at that spin, aiming at forces under 0.05 eV/Å. Each method was then made self-consistent at that one structure and spin, from HSE06's orbitals. The contact term includes VASP's perturbative term for the core's polarisation at O, which VASP finds with a GGA's potential in every method. It leaves out the frozen core's polarisation at Ga, In and Zn. The calculation is scalar-relativistic, with no spin–orbit coupling, and so has no g shift and no orbital term. It has no vibrations either. Nuclear spins, moments and abundances are from EasySpin's table, after Stone (IAEA INDC(NDS)-0658 and 0650). For Zn the quadrupole moment is from Stone's later table (INDC(NDS)-0833).", "lab_check": "For nuclei other than transition-metal guests' own, the method passed its check against 73 measured couplings of 45 centres: HSE06's median error in a coupling's size was 7%, with 65 within 30%. DD-PBE0's was 7%, r²SCAN's 10% and PBEsol's 19%. HSE06's median error in 16 measured quadrupole couplings' sizes was 8%, and 58 of 71 centres had the point group of their source's model. Signs weren't checked, and many of the measured values were read from abstracts or from others' tables. Another 8 measured centres have no finished calculation.", "known_error": "In tests in HSE06 on a few centres, the largest coupling of the atom with the most spin changed by up to 7% in a cell twice as large (5 centres, in SiC, AlN, Si₃N₄ and HfO₂), by up to 3% with a higher cutoff and finer grids (9 centres), and by under 1% when relaxed further (10). In the first two of those tests, weaker couplings changed by up to 11% and 6%. All of those were at the Γ point. For five more centres in smaller cells of InGaZnO₄, In₂O₃ and ZnO, three of them at a mean-value point, the higher cutoff and finer grids changed none by over 4%. In narrower gaps the spin reaches further, and the errors are larger: for Se⁺ in Si, in PBEsol, 512 sites on a mesh changed the nearest Si's coupling by about 20%, and a weaker one by over a factor of two. Each PAW file was tested on a few small radicals or free ions, against all-electron X2C in PySCF in the same functional, with the coupling's operator by our own code. Each isotope below has VASP's error in a for the worst test with s-like spin, and for the worst with pure p or d spin, whose a comes from polarisation alone, where there was such a test. Those errors are percentages of the all-electron HSE06 value, and a positive one lies on the side away from zero. With p or d spin, much of r²SCAN's and PBEsol's difference from HSE06 in a is this error in the core's treatment, so b and the atoms' spins compare the functionals more fairly. The field gradients weren't tested in that way. Quadrupole couplings of B, Zn, Ga, Ge and In may be somewhat off. Searching 61 defects again, with three times the random moves, found a lower state at 7 of their 183 stable charges (4%).", "definitions": "Couplings are for H = S·A·I, with the state's whole spin S, and include the sign of the isotope's magnetic moment. The isotropic part a is the contact term. The axial part b is half of the dipolar principal value of largest size, so an axial tensor has a + 2b along its axis and a − b across it. At g = 2, 28.0 MHz splits a line by 1 mT. Vzz is the electric field gradient's principal value of largest size, and η is |Vxx − Vyy|/|Vzz|. In the methods other than HSE06, b and Vzz are from the principal values whose axes lie nearest to HSE06's. An atom's spin is the net spin, in electrons, of all the space that is nearer to it than to any other atom, so a vacancy's is shared among its neighbours. The parts by angular momentum are those within its PAW sphere, which misses much of a diffuse orbital and can take in some of a neighbour's. Places are in Å from the defect's middle. They and the axes are in the Cartesian frame of the primitive cell below. A small v is a vacancy.", "notes": ["In the search this charge was never the lowest, at any Fermi level in the gap, so it would be seen only out of equilibrium, as after light or irradiation."], "structure_in_HSE06": {"in_words": "One H lies between the sites, with 1 O at 0.98 Å. A 5-fold site of Zn is empty, 0.97 Å from the H.", "atoms_as_element_x_y_z_spin": ["H -0.05 0.00 -0.48 0.00", "O 0.00 -0.01 -1.45 0.01", "O 1.79 -0.90 0.55 0.87", "O 0.13 1.99 0.90 0.00", "O -1.72 -1.02 0.76 0.00", "O 0.20 0.01 2.89 0.02", "In -1.66 -0.98 -2.52 0.00", "In 0.05 1.95 -2.50 0.00", "In 1.72 -0.96 -2.53 0.00"]}, "spin_on_all_atoms_by_element": {"HSE06": {"Ga": -0.01, "H": 0.0, "In": 0.0, "O": 1.02, "Zn": 0.0}, "DD-PBE0": {"Ga": -0.01, "H": 0.0, "In": 0.0, "O": 1.02, "Zn": 0.0}, "r²SCAN": {"Ga": -0.02, "H": 0.0, "In": 0.0, "O": 1.01, "Zn": 0.01}, "PBEsol": {"Ga": -0.01, "H": 0.0, "In": 0.0, "O": 0.97, "Zn": 0.04}}, "isotopes": {"¹H": {"I": "1/2", "γ/2π_MHz/T": 42.577, "natural_abundance_percent": 99.9885, "tests_on_radicals": {"with s-like spin": {"all_electron_a_in_HSE06_MHz": 1440, "VASP's_error_percent": {"HSE06": 0, "r²SCAN": 1, "PBEsol": 0}}}}, "¹⁷O": {"I": "5/2", "γ/2π_MHz/T": -5.774, "Q_barn": -0.0256, "natural_abundance_percent": 0.038, "tests_on_radicals": {"with s-like spin": {"all_electron_a_in_HSE06_MHz": -275, "VASP's_error_percent": {"HSE06": 3, "r²SCAN": 15, "PBEsol": 6}}, "with pure p spin": {"all_electron_a_in_HSE06_MHz": -58.8, "VASP's_error_percent": {"HSE06": 5, "r²SCAN": 69, "PBEsol": 19}}, "VASP's_error_in_b_in_HSE06_percent": 2}}, "⁶⁹Ga": {"I": "3/2", "γ/2π_MHz/T": 10.248, "Q_barn": 0.171, "natural_abundance_percent": 60.108, "tests_on_radicals": {"with s-like spin": {"all_electron_a_in_HSE06_MHz": 1783, "VASP's_error_percent": {"HSE06": -1, "r²SCAN": -3, "PBEsol": 0}}, "with pure p spin": {"all_electron_a_in_HSE06_MHz": -310, "VASP's_error_percent": {"HSE06": 22, "r²SCAN": 31, "PBEsol": 5}}, "VASP's_error_in_b_in_HSE06_percent": -2}}, "¹¹⁵In": {"I": "9/2", "γ/2π_MHz/T": 9.386, "Q_barn": 0.77, "natural_abundance_percent": 95.71, "tests_on_radicals": {"with s-like spin": {"all_electron_a_in_HSE06_MHz": 3007, "VASP's_error_percent": {"HSE06": -3, "r²SCAN": 0, "PBEsol": 1}}, "with pure p spin": {"all_electron_a_in_HSE06_MHz": -489, "VASP's_error_percent": {"HSE06": -3, "r²SCAN": 2, "PBEsol": -2}}, "VASP's_error_in_b_in_HSE06_percent": 0}}, "⁶⁷Zn": {"I": "5/2", "γ/2π_MHz/T": 2.669, "Q_barn": 0.122, "natural_abundance_percent": 4.1, "tests_on_radicals": {"with s-like spin": {"all_electron_a_in_HSE06_MHz": 577, "VASP's_error_percent": {"HSE06": -2, "r²SCAN": -1, "PBEsol": 0}}, "VASP's_error_in_b_in_HSE06_percent": 3}}}, "about_the_shells": "No symmetry was imposed on the runs. The approximate point group has those of the crystal's operations that keep the nearby atoms within 0.07 Å (0.2 Å in a flexible network, if its bonds match), and the main spins and their couplings within 15%, in HSE06 or on a mesh if one was run. Spins and tensors are averaged over it, since the supercell and its k-point often have less symmetry than the defect. Where they split like nuclei by more than that, the group found is too low. A shell is the nuclei of one element that lie about as far from the defect's middle and whose principal values match within about 5% of the largest, by symmetry or by chance. Its values are their mean, and its place, neighbours and axis are those of one of them. Only the defect's own atoms, those with the most spin and the most strongly coupled are given, and none that lies nearly as close to the defect's image in the next cell. The values are for one frozen structure, whose spin can be gathered on fewer atoms than ESR finds. A real centre that hops or tunnels between like distortions shows their average, and one on another of the host's sites may differ.", "approximate_point_group": "C1", "shells": [{"nucleus": "¹H", "count": 1, "role": "the defect's own", "place_Å": "-0.05 0.00 -0.48", "from_the_nearest_atom_with_the_most_spin_Å": 2.29, "neighbours": "1 O at 0.98 Å", "spin_on_each_atom": {"HSE06": -0.001, "DD-PBE0": -0.001, "r²SCAN": -0.002, "PBEsol": -0.002}, "isotropic_a_MHz": {"HSE06": 0.08, "DD-PBE0": 0.08, "r²SCAN": 0.25, "PBEsol": -0.08}, "axial_b_MHz": {"HSE06": 5.04, "DD-PBE0": 5.05, "r²SCAN": 4.5, "PBEsol": 3.31}, "principal_values_in_HSE06_MHz": [10.2, -5.92, -4.01], "axis_of_b_in_HSE06": "0.82 -0.40 0.41"}, {"nucleus": "¹⁷O", "count": 1, "role": "the one with the most spin in HSE06", "place_Å": "1.79 -0.90 0.55", "neighbours": "1 Ga at 1.89 Å and 1 Zn at 2.00 Å", "spin_on_each_atom": {"HSE06": 0.87, "DD-PBE0": 0.871, "r²SCAN": 0.784, "PBEsol": 0.579}, "spin_in_its_sphere_in_HSE06": {"s": 0.012, "p": 0.696}, "isotropic_a_MHz": {"HSE06": -47.1, "DD-PBE0": -46.9, "r²SCAN": -94.9, "PBEsol": -21.7}, "core's_part_of_a_in_HSE06_MHz": 110, "axial_b_MHz": {"HSE06": -129, "DD-PBE0": -129, "r²SCAN": -118, "PBEsol": -84.7}, "principal_values_in_HSE06_MHz": [-305, 82.5, 81.1], "axis_of_b_in_HSE06": "-0.09 0.09 0.99", "quadrupole_coupling_eQVzz/h_MHz": {"HSE06": -14.3, "DD-PBE0": -14.4, "r²SCAN": -12.6, "PBEsol": -8.06}, "η_in_HSE06": 0.4}, {"nucleus": "⁶⁹Ga", "count": 1, "place_Å": "3.42 0.06 0.54", "from_the_nearest_atom_with_the_most_spin_Å": 1.89, "neighbours": "5 O at 1.87 to 2.11 Å", "spin_on_each_atom": {"HSE06": -0.011, "DD-PBE0": -0.011, "r²SCAN": -0.011, "PBEsol": -0.007}, "spin_in_its_sphere_in_HSE06": {"s": -0.006, "p": -0.011, "d": 0.001}, "isotropic_a_MHz": {"HSE06": -93.8, "DD-PBE0": -93.1, "r²SCAN": -92.4, "PBEsol": -80.1}, "axial_b_MHz": {"HSE06": -0.92, "DD-PBE0": -0.91, "r²SCAN": -1.08, "PBEsol": -0.63}, "principal_values_in_HSE06_MHz": [-95.7, -93.5, -92.3], "axis_of_b_in_HSE06": "0.81 0.55 -0.21", "quadrupole_coupling_eQVzz/h_MHz": {"HSE06": -12.9, "DD-PBE0": -12.9, "r²SCAN": -11.5, "PBEsol": -9.27}, "η_in_HSE06": 0.49}, {"nucleus": "⁶⁹Ga", "count": 1, "place_Å": "1.72 -0.93 3.24", "from_the_nearest_atom_with_the_most_spin_Å": 2.69, "neighbours": "4 O at 1.82 to 1.88 Å", "spin_on_each_atom": {"HSE06": -0.003, "DD-PBE0": -0.003, "r²SCAN": -0.005, "PBEsol": -0.002}, "spin_in_its_sphere_in_HSE06": {"s": -0.002, "p": -0.004, "d": 0.001}, "isotropic_a_MHz": {"HSE06": -31.4, "DD-PBE0": -31.2, "r²SCAN": -32.9, "PBEsol": -22.6}, "axial_b_MHz": {"HSE06": 0.23, "DD-PBE0": 0.23, "r²SCAN": 0.39, "PBEsol": 0.35}, "principal_values_in_HSE06_MHz": [-31.7, -31.5, -30.9], "axis_of_b_in_HSE06": "0.12 0.68 0.73", "quadrupole_coupling_eQVzz/h_MHz": {"HSE06": -13.2, "DD-PBE0": -13.3, "r²SCAN": -12.3, "PBEsol": -11.4}, "η_in_HSE06": 0.93}, {"nucleus": "¹¹⁵In", "count": 1, "place_Å": "1.72 -0.96 -2.53", "from_the_nearest_atom_with_the_most_spin_Å": 3.08, "neighbours": "6 O at 2.14 to 2.24 Å", "spin_on_each_atom": {"HSE06": -0.002, "DD-PBE0": -0.002, "r²SCAN": -0.003, "PBEsol": -0.002}, "spin_in_its_sphere_in_HSE06": {"s": -0.001, "p": -0.002}, "isotropic_a_MHz": {"HSE06": -19.9, "DD-PBE0": -19.5, "r²SCAN": -17.9, "PBEsol": -18.8}, "axial_b_MHz": {"HSE06": -0.69, "DD-PBE0": -0.69, "r²SCAN": -0.69, "PBEsol": -0.38}, "principal_values_in_HSE06_MHz": [-21.3, -19.5, -19.0], "axis_of_b_in_HSE06": "0.32 0.18 0.93", "quadrupole_coupling_eQVzz/h_MHz": {"HSE06": 184, "DD-PBE0": 184, "r²SCAN": 176, "PBEsol": 179}, "η_in_HSE06": 0.69}, {"nucleus": "¹⁷O", "count": 1, "place_Å": "3.37 0.02 -1.40", "from_the_nearest_atom_with_the_most_spin_Å": 2.67, "neighbours": "1 Ga at 1.94 Å and 3 In at 2.21 to 2.23 Å", "spin_on_each_atom": {"HSE06": 0.038, "DD-PBE0": 0.038, "r²SCAN": 0.046, "PBEsol": 0.043}, "spin_in_its_sphere_in_HSE06": {"s": 0.001, "p": 0.035}, "isotropic_a_MHz": {"HSE06": -5.71, "DD-PBE0": -5.68, "r²SCAN": -5.95, "PBEsol": -0.66}, "core's_part_of_a_in_HSE06_MHz": 5.88, "axial_b_MHz": {"HSE06": -7.2, "DD-PBE0": -7.18, "r²SCAN": -8.32, "PBEsol": -7.21}, "principal_values_in_HSE06_MHz": [-20.1, 1.53, 1.46], "axis_of_b_in_HSE06": "0.68 0.44 -0.59", "quadrupole_coupling_eQVzz/h_MHz": {"HSE06": -1.56, "DD-PBE0": -1.55, "r²SCAN": -1.44, "PBEsol": -1.23}, "η_in_HSE06": 0.7}, {"nucleus": "⁶⁷Zn", "count": 1, "place_Å": "1.68 -2.90 0.48", "from_the_nearest_atom_with_the_most_spin_Å": 2.0, "neighbours": "4 O at 1.97 to 2.00 Å", "spin_on_each_atom": {"HSE06": -0.001, "DD-PBE0": 0.0, "r²SCAN": 0.006, "PBEsol": 0.016}, "spin_in_its_sphere_in_HSE06": {"s": -0.004, "p": -0.006, "d": 0.008}, "isotropic_a_MHz": {"HSE06": -16.1, "DD-PBE0": -16.0, "r²SCAN": -17.9, "PBEsol": -16.6}, "axial_b_MHz": {"HSE06": -0.93, "DD-PBE0": -0.93, "r²SCAN": -1.66, "PBEsol": -2.53}, "principal_values_in_HSE06_MHz": [-18.0, -15.3, -15.1], "axis_of_b_in_HSE06": "0.98 -0.15 0.14", "quadrupole_coupling_eQVzz/h_MHz": {"HSE06": 8.44, "DD-PBE0": 8.47, "r²SCAN": 7.9, "PBEsol": 6.77}, "η_in_HSE06": 0.69}, {"nucleus": "¹⁷O", "count": 1, "place_Å": "3.25 -0.05 2.64", "from_the_nearest_atom_with_the_most_spin_Å": 2.69, "neighbours": "2 Ga at 1.86 to 2.11 Å and 2 Zn at 2.03 Å", "spin_on_each_atom": {"HSE06": 0.035, "DD-PBE0": 0.034, "r²SCAN": 0.04, "PBEsol": 0.039}, "spin_in_its_sphere_in_HSE06": {"s": 0.001, "p": 0.032}, "isotropic_a_MHz": {"HSE06": -3.21, "DD-PBE0": -3.18, "r²SCAN": -2.61, "PBEsol": 1.84}, "core's_part_of_a_in_HSE06_MHz": 5.41, "axial_b_MHz": {"HSE06": -6.76, "DD-PBE0": -6.74, "r²SCAN": -7.67, "PBEsol": -6.86}, "principal_values_in_HSE06_MHz": [-16.7, 3.67, 3.44], "axis_of_b_in_HSE06": "0.61 0.34 0.71", "quadrupole_coupling_eQVzz/h_MHz": {"HSE06": -2.72, "DD-PBE0": -2.72, "r²SCAN": -2.6, "PBEsol": -2.56}, "η_in_HSE06": 0.27}], "agreement_between_methods": {"about": "Each is against HSE06. The overlap is 1 − Σ|s − s′|/Σ(|s| + |s′|) over all atoms, and is 1 where their spins are the same. The counts and the mean are over the shells above that have a principal value of 5 MHz or more in HSE06, and the mean is of the changes' sizes, in the principal value whose axis lies nearest to that of HSE06's largest. DD-PBE0 has nearly HSE06's share of exact exchange in this host, so their agreement is little test.", "DD-PBE0": {"overlap_of_the_atoms'_spins": 1.0, "shells_with_the_same_sign_of_a": "8 of 8", "same_strongest_shell": true, "mean_change_in_the_largest_principal_value_percent": 1}, "r²SCAN": {"overlap_of_the_atoms'_spins": 0.91, "shells_with_the_same_sign_of_a": "8 of 8", "same_strongest_shell": true, "mean_change_in_the_largest_principal_value_percent": 9}, "PBEsol": {"overlap_of_the_atoms'_spins": 0.71, "shells_with_the_same_sign_of_a": "6 of 8", "same_strongest_shell": true, "mean_change_in_the_largest_principal_value_percent": 25}}, "host_crystal": {"space_group": "P2/m", "primitive_cell_Å": ["6.6346 0.0248 0.0275", "-1.6479 2.8543 0.0000", "1.6985 0.9806 8.6074"], "supercell_matrix": [[-2, -3, 1], [0, 3, -1], [-1, -3, -1]], "nearest_image_Å": 13.2}, "run_times": ["a rough start in PBEsol or PBEsol+U, an HSE06 relaxation, and the couplings in HSE06 and then in the three other methods, in VASP (168 atoms): 6,227 s on 32 vCPUs (Intel Xeon)."]}